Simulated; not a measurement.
{"formula": "Ti6C2ON3", "space_group": "C2/m", "property": "orbital make-up of the electronic states", "method": {"name": "r²SCAN, with Löwdin's projections of the states", "program": "our DFT code", "known_error": "In our tests on 61 crystals, our DFT code and VASP agreed within 0.05 eV on a centre and 1 point on a share nine times in ten, but another choice of orbitals often changes a share by 10 to 60% of itself, and typically moves a centre by 0.1 eV, or by 0.3 for an early metal's d and 0.7 for a metal's p."}, "notes": ["Our DFT code projects the states on free atoms' orbitals, made orthogonal by Löwdin's method, and our own script averages over energy, so counts and shares are approximate.", "A shell's centre is the mean energy of the middle 80% of its filled states, over all its element's atoms, and its marks are the means around their 10% and 90% points. Its count includes its share of the bonds, so a formally empty shell has one too.", "What a shell has below the lowest energy that is counted, as in the 2s bands of N, O and F, is left out, so its count can be short.", "Energies are from the Fermi level, and states are counted down to −12 eV. A shell may have gaps between its marks, so its centre is a mean and needn't be a level. Weight in a distant band can pull a mark far out, and the centre too.", "Densities of states are of both spins, and are converged to about 5%, except beside narrow peaks and in dips. Those at the Fermi level are averaged over about 0.1 eV, so beside a steep edge they take in its tail.", "The rest of the states lies in shells that aren't named, such as most elements' outer s, or in no orbital, as between the atoms. Most metals' empty p shells aren't projected on, so their neighbours' counts and shares take in part of that weight."], "structure": {"cell": {"a": 5.248, "b": 9.069, "c": 5.233, "beta": 109.75}, "sites": [["Ti", "4i", 0.2654, 0, 0.7385], ["Ti", "8j", 0.2417, 0.3247, 0.7527], ["C", "4g", 0, 0.3342, 0], ["O", "2a", 0, 0, 0], ["N", "2d", 0, 0.5, 0.5], ["N", "4h", 0, 0.1668, 0.5]], "relaxed_in": "r²SCAN", "starting_structure": "a calculated one from the Alexandria database"}, "values": {"filled_shells": {"Ti 3d": {"electrons_per_atom": 2.6, "centre_eV": -3.86, "lower_mark_eV": -7.3, "upper_mark_eV": -0.5}, "C 2p": {"electrons_per_atom": 3.4, "centre_eV": -3.98, "lower_mark_eV": -6.1, "upper_mark_eV": -2.8}, "O 2p": {"electrons_per_atom": 5.0, "centre_eV": -6.51, "lower_mark_eV": -7.5, "upper_mark_eV": -4.2}, "N 2p": {"electrons_per_atom": 4.2, "centre_eV": -5.34, "lower_mark_eV": -6.8, "upper_mark_eV": -3.6}}, "states_at_the_fermi_level_per_eV_per_atom": 0.26, "mean_states_per_eV_per_atom_in_ranges_from_the_fermi_level": {"−1.5 to 0 eV": 0.24, "−0.3 to 0 eV": 0.29, "0 to 0.3 eV": 0.28, "0 to 1.5 eV": 0.55}, "shares_at_the_fermi_level_percent": {"Ti 3d": 86, "N 2p": 6, "C 2p": 3, "O 2p": 2, "the rest": 2}, "states_at_the_fermi_level_per_eV_per_atom_of_its_element": {"Ti 3d": 0.46, "C 2p": 0.051, "O 2p": 0.071, "N 2p": 0.064}}, "ground_state": {"method": "r²SCAN", "program": "our DFT code", "energy_above_hull_meV_per_atom": 0, "magnetic_order": "none"}, "notes_on_the_results": {"notes": ["Within 1.5 eV of the Fermi level the density of states, per eV and atom and averaged over about 0.1 eV, is highest (0.83) at the upper end of that range. Within 1.5 eV of the Fermi level it is lowest (0.11) at the lower end of that range."]}, "run_times": {"this_property": ["Our DFT code, r²SCAN single point with density of states (12 atoms, 448 k-points, 2,925-point k-mesh for the density of states): 34 s on 16 vCPUs (AMD EPYC)."]}}